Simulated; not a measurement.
{"material": "amorphous SiO₂/largely crystalline HfO₂ with an oxide layer of 75% Nb and 25% Ta", "family": "dipole layers between amorphous silica and largely crystalline hafnia", "design": {"dopant": "Ta", "codopant": "Nb", "share": 75}, "added_cations_1e14_per_cm2": {"Nb": 5.44, "Ta": 1.81}, "method": "Learned potentials made this structure. NEP89 quenched the two films, and PET-MAD relaxed them, and then, with every mass set to 25 u, melted the middle of the stack at 5000 K, held it at 3200 K for 4.5 ps, cooled it to 1400 K in 9 ps and then to 100 K, and relaxed it. r²SCAN at 500 eV (PAW, Γ point, dipole correction) then relaxed it for up to 12 steps, towards 0.12 eV/Å. Atoms tagged 0 stayed where the potentials put them, and those tagged 2 moved as one body. The undoped stacks' and crystalline oxides' values were calculated beforehand in the DFT code, with the same PAW files. A threshold shift is the vacuum step of a blank, which is the same stack with a layer of HfO₂, less this stack's.", "check_against_measurements": "This method missed its check: for six elements, differences between mean shifts were 0.32 V off, where 0.25 was allowed and predicting no change gives 0.44. That supports a large change's direction, and not its size. The other quantities are unchecked. No measured shift was compared for Nb.", "limits": "There is no silicon channel, gate metal or fixed charge, and the layer was put at the interface by hand. The potentials have no explicit long-range electrostatics. PET-MAD's energies favour large dipoles more than r²SCAN's do, so it probably exaggerates differences between layers. The slab's free faces can set its gap. The melt's height is fixed by an assumed volume for each oxide, which the added thickness mostly repeats.", "note": "This is one small glass. Its step scatters from glass to glass by 0.6 to 1.2 V, depending on the layer, so only the mean of many is a prediction. A state's shares are as the DFT code divides it among the atoms, and another division would give other shares.", "zero_of_the_shifts": "The blank only adds HfO₂ to HfO₂, which should shift nothing, yet its vacuum step lies 0.26 ± 0.05 V from that of the stack with no layer, for an unknown cause. So the zero of these shifts is unsure by about that much, and those from the blank were mostly more negative than the measured ones.", "threshold_shift_of_all_cells_V": {"mean": -0.292, "standard_error": 0.065, "cells": 128, "mean_from_the_stack_with_no_layer": -0.027}, "r2SCAN": {"vacuum_step_hafnia_less_silica_eV": -0.759, "slab_gap_eV": 2.806, "highest_filled_state_shares": {"O": 0.95, "Si": 0.0, "Hf": 0.04, "Nb": 0.0, "Ta": 0.0}, "lowest_empty_state_shares": {"O": 0.32, "Si": 0.01, "Hf": 0.01, "Nb": 0.66, "Ta": 0.01}, "threshold_shift_V": -0.207, "largest_force_left_eV_per_angstrom": 0.115, "dopants": {"Nb": {"effective_coordination_number": 4.67, "oxygen_bond_angstrom": 1.915, "share_of_its_oxygens_on_Si": 0.14, "share_of_its_oxygens_on_Hf": 0.36}, "Ta": {"effective_coordination_number": 4.91, "oxygen_bond_angstrom": 1.947, "share_of_its_oxygens_on_Si": 0.11, "share_of_its_oxygens_on_Hf": 0.44}}, "Si_O_Si_bridges": 46, "oxygens_on_one_Si": 4, "O_O_bonds": 0}, "HSE06_on_that_structure": {"vacuum_step_hafnia_less_silica_eV": -0.795, "slab_gap_eV": 3.842}, "structure_from_the_learned_potentials": {"cell_angstrom": [10.5, 10.5, 30.0], "elements": "O Si Si Si O O O Si O O O O O O O Si O O Si Si O O Si O O Si O O Si O Si O Si O Si O O O Si O O O O O Si Si O O O Si O O O O Si O O Si O O O O O Si O Si O Si Si Si O O O O Hf O O O Hf Hf O Hf O Hf Hf O O Hf O O O O Hf O O O O Hf Hf O O O Hf O O Hf O O O O Hf O Hf Hf O O Hf Hf Hf O O O O O O O O O Hf O O Hf Hf Hf Hf O O O O Hf O O O O O O O O O O O Nb O O Ta O O Nb O Nb O O O O O Nb O O Nb Ta O Nb", "tags": "0001010110010101001110110111000101111000000100001001010101111010110001011212121111122222121211121222222211212221121212112122121111212212112221111111111111111111111111111111", "positions_angstrom": [[7.743, 0.365, 5.71], [9.655, 6.299, 8.329], [7.18, 1.645, 6.585], [8.706, 6.394, 11.354], [1.966, 5.513, 5.912], [2.899, 4.07, 9.892], [10.245, 7.582, 7.544], [2.182, 9.261, 10.439], [1.238, 10.464, 10.976], [6.762, 8.245, 5.515], [7.498, 1.3, 8.163], [8.184, 10.47, 12.49], [8.402, 5.485, 7.678], [5.503, 9.891, 12.608], [0.429, 5.288, 8.25], [8.458, 1.439, 11.734], [3.124, 0.401, 6.936], [3.268, 7.054, 7.674], [1.96, 7.22, 12.442], [3.332, 4.505, 11.4], [7.19, 5.99, 10.938], [9.973, 4.476, 5.958], [5.624, 6.184, 11.115], [5.441, 7.435, 12.114], [5.882, 6.712, 7.503], [9.479, 3.964, 13.37], [8.948, 7.754, 12.198], [6.981, 9.744, 10.228], [1.796, 0.036, 7.806], [5.55, 1.588, 6.386], [4.544, 6.226, 8.261], [1.529, 7.916, 11.034], [3.195, 3.532, 8.353], [9.42, 6.56, 9.907], [1.528, 2.771, 12.574], [6.857, 1.538, 11.322], [0.593, 3.798, 13.413], [1.057, 1.199, 8.701], [6.973, 10.341, 8.712], [4.412, 6.795, 5.376], [4.245, 4.676, 7.878], [9.366, 8.758, 5.524], [4.045, 2.17, 8.461], [4.911, 4.822, 11.6], [7.913, 9.271, 6.104], [8.308, 4.665, 6.281], [7.144, 5.593, 5.477], [2.264, 9.379, 8.852], [3.031, 3.299, 12.427], [2.872, 6.86, 6.096], [5.365, 10.351, 8.354], [4.772, 6.583, 9.799], [7.734, 9.245, 7.753], [3.733, 9.338, 10.907], [6.051, 6.814, 5.891], [9.424, 1.197, 10.447], [7.751, 3.126, 6.255], [6.726, 10.423, 11.696], [9.047, 10.38, 17.104], [1.573, 1.366, 13.351], [9.173, 5.205, 12.378], [1.903, 3.441, 7.341], [8.897, 2.614, 12.69], [0.908, 4.65, 6.818], [2.459, 5.752, 11.992], [4.441, 8.704, 12.211], [0.64, 10.018, 6.835], [0.274, 8.526, 6.344], [4.538, 0.976, 7.504], [0.544, 1.234, 10.249], [1.712, 7.989, 5.706], [7.71, 8.095, 14.488], [7.532, 1.988, 16.508], [2.186, 5.797, 22.803], [10.003, 2.248, 20.446], [10.159, 2.302, 22.596], [9.25, 8.389, 18.666], [2.187, 9.298, 22.806], [4.818, 2.23, 20.442], [4.61, 5.719, 20.449], [3.534, 2.069, 18.452], [9.91, 5.836, 20.546], [1.974, 7.905, 17.143], [3.653, 9.296, 24.203], [6.317, 0.553, 23.101], [7.432, 2.304, 22.804], [4.904, 5.802, 22.619], [6.317, 7.551, 23.102], [0.805, 5.924, 19.087], [4.948, 0.55, 24.576], [3.625, 7.604, 20.621], [7.763, 4.053, 24.62], [9.941, 9.216, 20.548], [6.017, 4.018, 20.934], [0.798, 4.095, 20.877], [7.43, 9.303, 22.806], [8.988, 2.515, 18.548], [3.652, 2.296, 24.203], [8.909, 2.301, 24.184], [10.202, 7.552, 24.551], [7.761, 0.554, 24.619], [10.158, 5.8, 22.596], [3.652, 5.796, 24.201], [4.904, 9.302, 22.62], [0.831, 7.566, 20.96], [1.902, 4.194, 19.117], [2.504, 7.546, 24.619], [8.859, 0.465, 20.029], [2.505, 4.046, 24.619], [4.948, 7.548, 24.576], [1.073, 0.546, 23.084], [3.263, 5.775, 18.845], [2.172, 7.491, 19.251], [1.073, 4.046, 23.081], [3.551, 0.538, 20.578], [2.504, 0.546, 24.624], [7.36, 4.139, 19.256], [8.909, 5.8, 24.184], [7.379, 7.482, 19.276], [3.528, 9.3, 18.635], [10.203, 4.048, 24.552], [8.727, 7.607, 20.912], [10.2, 0.551, 24.552], [4.948, 4.05, 24.577], [6.085, 7.656, 20.902], [4.905, 2.303, 22.62], [5.995, 0.55, 21.045], [4.563, 0.233, 16.66], [2.108, 0.535, 19.203], [7.879, 4.378, 17.183], [2.187, 2.295, 22.805], [4.938, 9.386, 20.418], [1.072, 7.547, 23.081], [8.908, 9.301, 24.184], [7.624, 0.743, 18.38], [7.432, 5.802, 22.804], [0.931, 9.285, 19.115], [8.551, 5.82, 19.112], [7.763, 7.551, 24.618], [6.317, 4.052, 23.102], [10.158, 9.301, 22.596], [3.514, 3.887, 20.453], [0.785, 0.511, 20.955], [8.781, 3.919, 20.702], [2.561, 9.805, 15.043], [6.369, 2.215, 19.059], [6.071, 5.801, 19.1], [1.061, 2.249, 19.15], [0.728, 7.296, 13.493], [6.541, 9.499, 18.957], [6.336, 5.407, 15.052], [4.164, 2.027, 16.556], [10.358, 9.981, 14.221], [0.506, 4.02, 17.335], [9.482, 3.242, 16.75], [4.706, 7.992, 15.818], [3.203, 8.098, 13.081], [1.206, 0.763, 15.083], [0.95, 2.558, 11.073], [3.344, 9.078, 16.563], [5.239, 3.683, 17.124], [2.533, 2.12, 15.741], [7.136, 7.368, 17.164], [8.841, 4.0, 14.876], [9.966, 7.928, 15.844], [6.457, 7.211, 15.545], [10.308, 1.845, 15.702], [5.334, 2.422, 14.989], [9.638, 8.323, 13.945], [6.581, 3.574, 15.836], [1.343, 0.025, 17.085], [10.328, 9.097, 17.277]]}, "structure_after_r2SCAN": {"cell_angstrom": [10.5, 10.5, 30.0], "elements": "O Si Si Si O O O Si O O O O O O O Si O O Si Si O O Si O O Si O O Si O Si O Si O Si O O O Si O O O O O Si Si O O O Si O O O O Si O O Si O O O O O Si O Si O Si Si Si O O O O Hf O O O Hf Hf O Hf O Hf Hf O O Hf O O O O Hf O O O O Hf Hf O O O Hf O O Hf O O O O Hf O Hf Hf O O Hf Hf Hf O O O O O O O O O Hf O O Hf Hf Hf Hf O O O O Hf O O O O O O O O O O O Nb O O Ta O O Nb O Nb O O O O O Nb O O Nb Ta O Nb", "tags": "0001010110010101001110110111000101111000000100001001010101111010110001011212121111122222121211121222222211212221121212112122121111212212112221111111111111111111111111111111", "positions_angstrom": [[7.743, 0.365, 5.71], [9.655, 6.299, 8.329], [7.18, 1.645, 6.585], [8.755, 6.366, 11.34], [1.966, 5.513, 5.912], [2.913, 4.058, 9.884], [10.245, 7.582, 7.544], [2.215, 9.247, 10.439], [1.27, 10.444, 10.978], [6.762, 8.245, 5.515], [7.498, 1.3, 8.163], [8.234, 10.444, 12.48], [8.402, 5.485, 7.678], [5.543, 9.874, 12.605], [0.429, 5.288, 8.25], [8.514, 1.406, 11.73], [3.124, 0.401, 6.936], [3.268, 7.054, 7.674], [2.039, 7.169, 12.414], [3.406, 4.469, 11.377], [7.238, 5.982, 10.926], [9.973, 4.476, 5.958], [5.671, 6.168, 11.091], [5.486, 7.416, 12.092], [5.882, 6.712, 7.503], [9.585, 3.931, 13.323], [9.04, 7.714, 12.178], [6.986, 9.756, 10.227], [1.796, 0.036, 7.806], [5.55, 1.588, 6.386], [4.544, 6.226, 8.261], [1.592, 7.884, 11.02], [3.195, 3.532, 8.353], [9.452, 6.559, 9.896], [1.603, 2.741, 12.543], [6.908, 1.539, 11.348], [0.7, 3.8, 13.375], [1.057, 1.199, 8.701], [6.973, 10.341, 8.712], [4.412, 6.795, 5.376], [4.245, 4.676, 7.878], [9.366, 8.758, 5.524], [4.045, 2.17, 8.461], [4.988, 4.782, 11.551], [7.913, 9.271, 6.104], [8.308, 4.665, 6.281], [7.144, 5.593, 5.477], [2.264, 9.379, 8.852], [3.114, 3.244, 12.383], [2.872, 6.86, 6.096], [5.365, 10.351, 8.354], [4.794, 6.579, 9.794], [7.734, 9.245, 7.753], [3.769, 9.332, 10.899], [6.051, 6.814, 5.891], [9.455, 1.154, 10.426], [7.751, 3.126, 6.255], [6.766, 10.423, 11.709], [9.16, 10.241, 16.997], [1.628, 1.326, 13.297], [9.227, 5.156, 12.331], [1.903, 3.441, 7.341], [9.023, 2.567, 12.661], [0.908, 4.65, 6.818], [2.558, 5.717, 11.966], [4.489, 8.688, 12.192], [0.64, 10.018, 6.835], [0.274, 8.526, 6.344], [4.538, 0.976, 7.504], [0.571, 1.211, 10.253], [1.712, 7.989, 5.706], [7.808, 8.001, 14.426], [7.665, 1.897, 16.38], [2.296, 5.676, 22.691], [10.122, 2.126, 20.342], [10.269, 2.181, 22.484], [9.394, 8.254, 18.562], [2.297, 9.177, 22.694], [4.94, 2.121, 20.332], [4.728, 5.614, 20.344], [3.649, 1.997, 18.366], [10.039, 5.713, 20.434], [2.09, 7.822, 17.018], [3.762, 9.175, 24.091], [6.427, 0.432, 22.989], [7.542, 2.184, 22.692], [5.014, 5.682, 22.507], [6.427, 7.43, 22.99], [0.941, 5.803, 18.984], [5.057, 0.429, 24.464], [3.737, 7.496, 20.508], [7.873, 3.932, 24.508], [10.058, 9.096, 20.439], [6.135, 3.897, 20.82], [0.921, 3.973, 20.766], [7.539, 9.182, 22.694], [9.12, 2.384, 18.437], [3.762, 2.175, 24.091], [9.019, 2.181, 24.072], [10.311, 7.431, 24.439], [7.871, 0.434, 24.507], [10.268, 5.68, 22.484], [3.761, 5.676, 24.089], [5.014, 9.181, 22.508], [0.946, 7.453, 20.842], [2.039, 4.068, 19.016], [2.614, 7.425, 24.508], [8.983, 0.343, 19.906], [2.614, 3.926, 24.507], [5.058, 7.427, 24.464], [1.182, 0.426, 22.972], [3.394, 5.668, 18.737], [2.289, 7.372, 19.146], [1.182, 3.926, 22.969], [3.673, 0.432, 20.468], [2.614, 0.425, 24.512], [7.476, 4.028, 19.159], [9.019, 5.68, 24.072], [7.501, 7.36, 19.179], [3.652, 9.194, 18.533], [10.313, 3.927, 24.44], [8.842, 7.491, 20.805], [10.31, 0.43, 24.44], [5.058, 3.929, 24.466], [6.193, 7.536, 20.792], [5.015, 2.182, 22.508], [6.118, 0.433, 20.921], [4.696, 0.154, 16.614], [2.224, 0.426, 19.11], [7.963, 4.274, 17.103], [2.297, 2.174, 22.694], [5.062, 9.275, 20.306], [1.182, 7.427, 22.97], [9.018, 9.18, 24.072], [7.746, 0.624, 18.266], [7.541, 5.681, 22.692], [1.055, 9.174, 19.004], [8.677, 5.7, 19.01], [7.872, 7.43, 24.506], [6.427, 3.931, 22.99], [10.267, 9.18, 22.484], [3.638, 3.782, 20.355], [0.902, 0.386, 20.841], [8.904, 3.79, 20.591], [2.719, 9.771, 14.967], [6.494, 2.096, 18.939], [6.193, 5.688, 19.006], [1.18, 2.136, 19.054], [0.815, 7.164, 13.463], [6.678, 9.376, 18.848], [6.453, 5.307, 14.941], [4.298, 1.944, 16.475], [10.502, 9.853, 14.233], [0.622, 3.917, 17.252], [9.586, 3.164, 16.673], [4.828, 7.899, 15.728], [3.26, 8.066, 13.055], [1.32, 0.698, 15.031], [0.989, 2.539, 11.057], [3.471, 8.991, 16.473], [5.372, 3.583, 17.031], [2.658, 2.041, 15.664], [7.258, 7.217, 17.069], [8.944, 3.961, 14.82], [10.04, 7.74, 15.799], [6.563, 7.097, 15.459], [10.414, 1.776, 15.617], [5.441, 2.328, 14.894], [9.748, 8.207, 13.938], [6.698, 3.474, 15.724], [1.446, -0.065, 17.001], [10.456, 8.976, 17.177]]}, "run_times": ["melt and quench of 2 cells with the learned potential PET-MAD, 64 runs (172 atoms): 2,526 to 6,703 s each on 4 vCPUs (AMD EPYC, Intel Xeon).", "r²SCAN relaxation, 128 runs (172 atoms): 105 to 1,336 s each on 16 vCPUs (AMD EPYC, Intel Xeon).", "HSE06 single point, 4 runs (172 atoms): 536 to 884 s each on 16 vCPUs (AMD EPYC)."]}